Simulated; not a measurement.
{"series": "Permittivity and gap: a (001) superlattice of anatase TiO₂ and another oxide, with 1 and 1 planes of cations in turn, stress-free", "what_changes": "that oxide", "about": "These values are gathered from the members' own records, and the series may have further members that aren't given here. A pair of members is compared in the methods that have both. The methods disagree on it if two put it in opposite orders, each by more than any stated margin, and it's otherwise too close to tell if one is within that margin. Signs are counted likewise. A percentage is null where the mean size is within the margin. Agreement between methods doesn't show that they're right.", "quantities": [{"quantity": "1000 over the static permittivity normal to the layers", "methods_and_checks": ["DFT in VASP at 0 K, in small ordered cells, from structures that the learned potential PET-MAD proposed. Each functional has its own relaxations. A ferroelectric cell's permittivity is that of one frozen domain. So a dopant or strain that makes it more polar can lower it here, and yet raise it at room temperature, by bringing the Curie point nearer. No such permittivity has a check against measurements. Of the checks against measurements that bear on such cells, r²SCAN+rVV10 passed 1 and missed 2, as the members' records say. None was of a superlattice."], "members": [{"member": "GeO₂", "r²SCAN+rVV10": 77.3, "PBEsol": 76.1, "LDA": 78.5}, {"member": "HfO₂", "note": "By formal charges, its ions' shifts give a polarisation in µC/cm² of 9.9 in r²SCAN+rVV10, 11 in PBEsol and 8.7 in the LDA. Its own record lists a doubt.", "r²SCAN+rVV10": 43.9, "PBEsol": 42.4, "LDA": 45.7}, {"member": "SiO₂", "r²SCAN+rVV10": 84.9, "PBEsol": 83.8, "LDA": 85.3}, {"member": "SnO₂", "r²SCAN+rVV10": 73.7, "PBEsol": 72.8, "LDA": 75.4}, {"member": "ZrO₂", "note": "By formal charges, its ions' shifts give a polarisation in µC/cm² of 10.8 in r²SCAN+rVV10, 11.5 in PBEsol and 9.4 in the LDA. Its own record lists a doubt.", "r²SCAN+rVV10": 38.8, "PBEsol": 37.9, "LDA": 41.6}], "agreement": {"margin": 0.7, "all methods": {"on_each_member's_sign": {"agree": 5, "disagree": 0}, "on_each_pair's_order": {"agree": 10, "disagree": 0}}, "PBEsol against r²SCAN+rVV10": {"on_each_member's_sign": {"agree": 5, "disagree": 0}, "on_each_pair's_order": {"agree": 10, "disagree": 0}, "mean_difference": -1.12, "mean_absolute_difference_as_percent_of_the_mean_size": 1.8, "mean_absolute_difference_in_changes_between_members_as_percent_of_their_mean_size": 1.2}, "LDA against r²SCAN+rVV10": {"on_each_member's_sign": {"agree": 5, "disagree": 0}, "on_each_pair's_order": {"agree": 10, "disagree": 0}, "mean_difference": 1.58, "mean_absolute_difference_as_percent_of_the_mean_size": 2.5, "mean_absolute_difference_in_changes_between_members_as_percent_of_their_mean_size": 4.3}}}, {"quantity": "1000 over the mean static permittivity", "methods_and_checks": ["DFT in VASP at 0 K, in small ordered cells, from structures that the learned potential PET-MAD proposed. Each functional has its own relaxations. A ferroelectric cell's permittivity is that of one frozen domain. So a dopant or strain that makes it more polar can lower it here, and yet raise it at room temperature, by bringing the Curie point nearer. No such permittivity has a check against measurements. Of the checks against measurements that bear on such cells, r²SCAN+rVV10 passed 1 and missed 2, as the members' records say. None was of a superlattice."], "members": [{"member": "GeO₂", "r²SCAN+rVV10": 59.5, "PBEsol": 57.7, "LDA": 61.9}, {"member": "HfO₂", "note": "By formal charges, its ions' shifts give a polarisation in µC/cm² of 9.9 in r²SCAN+rVV10, 11 in PBEsol and 8.7 in the LDA. Its own record lists a doubt.", "r²SCAN+rVV10": 23.8, "PBEsol": 26.7, "LDA": 20.6}, {"member": "SiO₂", "r²SCAN+rVV10": 69.0, "PBEsol": 68.6, "LDA": 72.2}, {"member": "SnO₂", "r²SCAN+rVV10": 20.8, "PBEsol": 19.3, "LDA": 28.4}, {"member": "ZrO₂", "note": "By formal charges, its ions' shifts give a polarisation in µC/cm² of 10.8 in r²SCAN+rVV10, 11.5 in PBEsol and 9.4 in the LDA. Its own record lists a doubt.", "r²SCAN+rVV10": 27.0, "PBEsol": 27.9, "LDA": 23.4}], "agreement": {"margin": 0.6, "all methods": {"on_each_member's_sign": {"agree": 5, "disagree": 0}, "on_each_pair's_order": {"agree": 8, "disagree": 2}}, "PBEsol against r²SCAN+rVV10": {"on_each_member's_sign": {"agree": 5, "disagree": 0}, "on_each_pair's_order": {"agree": 10, "disagree": 0}, "mean_difference": 0.02, "mean_absolute_difference_as_percent_of_the_mean_size": 3.7, "mean_absolute_difference_in_changes_between_members_as_percent_of_their_mean_size": 8.9}, "LDA against r²SCAN+rVV10": {"on_each_member's_sign": {"agree": 5, "disagree": 0}, "on_each_pair's_order": {"agree": 8, "disagree": 2}, "mean_difference": 1.28, "mean_absolute_difference_as_percent_of_the_mean_size": 10.0, "mean_absolute_difference_in_changes_between_members_as_percent_of_their_mean_size": 21.8}}}, {"quantity": "the permittivity between fields of ±1 MV/cm normal to the layers", "methods_and_checks": ["DFT in VASP at 0 K, in small ordered cells, from structures that the learned potential PET-MAD proposed. Each functional has its own relaxations. Of the checks against measurements that bear on such cells, r²SCAN+rVV10 passed none and missed 1, as the members' records say. None was of a superlattice."], "members": [{"member": "GeO₂", "r²SCAN+rVV10": 12.9, "PBEsol": 13.1, "LDA": 12.7}, {"member": "HfO₂", "note": "Its own record lists a doubt.", "r²SCAN+rVV10": 22.9, "PBEsol": 23.6, "LDA": 22.2}, {"member": "SiO₂", "r²SCAN+rVV10": 11.8, "PBEsol": 11.9, "LDA": 11.7}, {"member": "SnO₂", "r²SCAN+rVV10": 13.6, "PBEsol": 13.7, "LDA": 13.3}, {"member": "ZrO₂", "note": "Its own record lists a doubt.", "r²SCAN+rVV10": 25.8, "PBEsol": 26.3, "LDA": 24.2}], "agreement": {"margin": 0.7, "all methods": {"on_each_member's_sign": {"agree": 5, "disagree": 0}, "on_each_pair's_order": {"agree": 9, "disagree": 0, "too_close_to_tell": 1}}, "PBEsol against r²SCAN+rVV10": {"on_each_member's_sign": {"agree": 5, "disagree": 0}, "on_each_pair's_order": {"agree": 9, "disagree": 0, "too_close_to_tell": 1}, "mean_difference": 0.32, "mean_absolute_difference_as_percent_of_the_mean_size": 1.8, "mean_absolute_difference_in_changes_between_members_as_percent_of_their_mean_size": 4.2}, "LDA against r²SCAN+rVV10": {"on_each_member's_sign": {"agree": 5, "disagree": 0}, "on_each_pair's_order": {"agree": 9, "disagree": 0, "too_close_to_tell": 1}, "mean_difference": -0.58, "mean_absolute_difference_as_percent_of_the_mean_size": 3.3, "mean_absolute_difference_in_changes_between_members_as_percent_of_their_mean_size": 9.2}}}, {"quantity": "the gap, in eV", "methods_and_checks": ["DFT in VASP at 0 K, in small ordered cells, from structures that the learned potential PET-MAD proposed. Each functional has its own relaxations, but for the hybrids and any G₀W₀, which are on the r²SCAN+rVV10 structures. Of the checks against measurements that bear on such cells, HSE06 passed 1 and missed none, as the members' records say. None was of a superlattice."], "members": [{"member": "GeO₂", "r²SCAN+rVV10": 2.83, "PBEsol": 2.51, "LDA": 2.51, "HSE06": 4.06, "dielectric-dependent hybrid": 4.21}, {"member": "HfO₂", "note": "Its own record lists a doubt.", "r²SCAN+rVV10": 2.89, "PBEsol": 2.56, "LDA": 2.44, "HSE06": 4.07, "dielectric-dependent hybrid": 4.29}, {"member": "SiO₂", "r²SCAN+rVV10": 2.45, "PBEsol": 2.15, "LDA": 2.16, "HSE06": 3.65, "dielectric-dependent hybrid": 3.94}, {"member": "SnO₂", "r²SCAN+rVV10": 2.77, "PBEsol": 2.41, "LDA": 2.42, "HSE06": 3.99, "dielectric-dependent hybrid": 4.13, "G₀W₀": 4.39}, {"member": "ZrO₂", "note": "Its own record lists a doubt.", "r²SCAN+rVV10": 2.94, "PBEsol": 2.59, "LDA": 2.48, "HSE06": 4.11, "dielectric-dependent hybrid": 4.3}], "agreement": {"margin": 0.02, "all methods": {"on_each_member's_sign": {"agree": 5, "disagree": 0}, "on_each_pair's_order": {"agree": 6, "disagree": 2, "too_close_to_tell": 2}}, "PBEsol against r²SCAN+rVV10": {"on_each_member's_sign": {"agree": 5, "disagree": 0}, "on_each_pair's_order": {"agree": 10, "disagree": 0}, "mean_difference": -0.332, "mean_absolute_difference_as_percent_of_the_mean_size": 12.0, "mean_absolute_difference_in_changes_between_members_as_percent_of_their_mean_size": 13.6}, "LDA against r²SCAN+rVV10": {"on_each_member's_sign": {"agree": 5, "disagree": 0}, "on_each_pair's_order": {"agree": 7, "disagree": 2, "too_close_to_tell": 1}, "mean_difference": -0.374, "mean_absolute_difference_as_percent_of_the_mean_size": 13.5, "mean_absolute_difference_in_changes_between_members_as_percent_of_their_mean_size": 42.7}, "HSE06 against r²SCAN+rVV10": {"on_each_member's_sign": {"agree": 5, "disagree": 0}, "on_each_pair's_order": {"agree": 9, "disagree": 0, "too_close_to_tell": 1}, "mean_difference": 1.2, "mean_absolute_difference_as_percent_of_the_mean_size": 43.2, "mean_absolute_difference_in_changes_between_members_as_percent_of_their_mean_size": 14.5}, "dielectric-dependent hybrid against r²SCAN+rVV10": {"on_each_member's_sign": {"agree": 5, "disagree": 0}, "on_each_pair's_order": {"agree": 9, "disagree": 0, "too_close_to_tell": 1}, "mean_difference": 1.4, "mean_absolute_difference_as_percent_of_the_mean_size": 50.4, "mean_absolute_difference_in_changes_between_members_as_percent_of_their_mean_size": 27.3}}}]}